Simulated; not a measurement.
{"formula": "Na3La9O3(BO3)8", "space_group": "P-62m", "property": "lattice thermal conductivity", "of": {"temperature_K": 600}, "method": {"name": "the phonons' Boltzmann equation with three-phonon, four-phonon and isotope scattering, and wave-like tunnelling between branches, on forces from r²SCAN", "program": "The DFT code, phono3py 4.13 and FourPhonon 1.3, with our own scripts for the force constants", "known_error": "In our test of r²SCAN near 300 K on 7 crystals with such strongly damped phonons, it was typically a factor of 1.4 from the measured value, and mostly too low."}, "notes": ["The conductivity is a mean over directions, for the perfect lattice as it is at 0 K, whether or not that survives to this temperature.", "The force constants were fitted to the forces in 30 randomly displaced supercells, with Born charges found by perturbation theory with r²SCAN.", "The strongest bonds set the cubic forces' share, which says little of a loosely held atom.", "The carriers' medians are weighted by the heat that each mode carries, and that of the free path needn't be the product of the other two. These medians follow whichever modes still carry the heat, so more scattering can raise them.", "Branches are counted from the lowest at each wavevector.", "The phonons' mesh has 125 wavevectors, and a listed mode's share of the heat is that of all its equivalent wavevectors together. The modes nearest Γ also stand for the longer waves that the mesh misses, so their shares, and those of the lowest frequencies, depend on the mesh.", "Tunnelling between branches is in the conductivity, and is left out of the shares of the heat and of the medians.", "An element's sites are numbered in the order in which the structure lists them.", "Wavevectors q are in the reciprocal axes of the conventional cell.", "The remaining notes are on the crystal's structure and ground state.", "The gap in r²SCAN is typically 20 to 30% too narrow, by our tests."], "caution": "Some of these results are doubtful; see the notes after them.", "structure": {"cell": {"a": 8.901, "c": 8.697}, "sites": [["Na", "3f", 0.3342, 0, 0], ["La", "3g", 0.2832, 0, 0.5], ["La", "6i", 0.652, 0, 0.2331], ["B", "2c", "1/3", "2/3", 0], ["B", "2e", 0, 0, 0.2081], ["B", "4h", "1/3", "2/3", 0.3227], ["O", "3g", 0.7427, 0, 0.5], ["O", "6i", 0.1552, 0, 0.2106], ["O", "6j", 0.1833, 0.6781, 0], ["O", "12l", 0.1794, 0.5134, 0.3169]], "relaxed_in": "r²SCAN", "starting_structure": "a measured one from the Crystallography Open Database"}, "values": {"conductivity_W_per_m_K": 1.4, "conductivity_by_axis_W_per_m_K": {"a": 1.5, "b": 1.5, "c": 1.3}, "isotopically_pure_conductivity_W_per_m_K": 1.5, "conductivity_in_100_nm_grains_W_per_m_K": 1.3, "conductivity_by_axis_within_one_100_nm_grain_W_per_m_K": {"a": 1.4, "b": 1.4, "c": 1.2}, "frequency_below_which_heat_is_carried_in_100_nm_grains_cm-1": {"50%": 55, "90%": 341}, "percent_of_heat_by_the_lowest_three_branches_in_100_nm_grains": 72, "lattice_thermal_diffusivity_mm2_per_s": 0.5, "isochoric_heat_capacity_MJ_per_m3_K": 2.86, "heat_carriers": {"median_free_path_nm": 12, "median_speed_km_per_s": 2.8, "median_lifetime_ps": 2.9, "percent_of_heat_capacity_that_carries_half_the_heat": 0.31}, "frequency_below_which_heat_is_carried_cm-1": {"50%": 52, "90%": 272}, "percent_of_heat_by_frequency_cm-1": {"0 to 100": 81, "100 to 200": 7, "200 to 300": 3, "300 to 400": 2, "400 to 500": 1, "500 to 600": 0, "600 to 700": 2, "over 700": 4}, "percent_of_heat_by_branch": {"1": 27, "2": 27, "3": 22, "4": 1, "5": 1, "6": 0, "7 to 141": 22}, "modes_that_carry_the_most_heat": [{"branch": 3, "at": "q = (1/5, 0, 0)", "equivalent_wavevectors": 6, "frequency_cm-1": 55, "speed_km_per_s": 5.9, "lifetime_ps": 3.0, "percent_of_heat": 8.4}, {"branch": 1, "at": "q = (1/5, 0, 0)", "equivalent_wavevectors": 6, "frequency_cm-1": 25, "speed_km_per_s": 2.9, "lifetime_ps": 12, "percent_of_heat": 8.1}, {"branch": 2, "at": "q = (1/5, 0, 1/5)", "equivalent_wavevectors": 12, "frequency_cm-1": 38, "speed_km_per_s": 3.3, "lifetime_ps": 5.4, "percent_of_heat": 7.9}, {"branch": 3, "at": "q = (1/5, 0, 1/5)", "equivalent_wavevectors": 12, "frequency_cm-1": 65, "speed_km_per_s": 4.6, "lifetime_ps": 2.6, "percent_of_heat": 7.6}, {"branch": 2, "at": "q = (1/5, 0, 0)", "equivalent_wavevectors": 6, "frequency_cm-1": 32, "speed_km_per_s": 3.5, "lifetime_ps": 7.2, "percent_of_heat": 7.1}, {"branch": 1, "at": "q = (1/5, 0, 1/5)", "equivalent_wavevectors": 12, "frequency_cm-1": 36, "speed_km_per_s": 2.9, "lifetime_ps": 4.2, "percent_of_heat": 4.7}, {"branch": 3, "at": "q = (0, 0, 1/5)", "equivalent_wavevectors": 2, "frequency_cm-1": 41, "speed_km_per_s": 5.2, "lifetime_ps": 6.6, "percent_of_heat": 4.6}, {"branch": 2, "at": "q = (0, 0, 1/5)", "equivalent_wavevectors": 2, "frequency_cm-1": 21, "speed_km_per_s": 2.6, "lifetime_ps": 18, "percent_of_heat": 3.4}], "heat_capacity_weighted_anharmonic_linewidth_percent_of_frequency": 7.2, "that_linewidth_without_four_phonon_scattering_percent": 4.4, "cubic_forces_at_classical_thermal_displacements_percent_of_harmonic": 19, "four_phonon_percent_of_heat_carrying_phonons_scattering": 11, "tunnelling_percent_of_conductivity": 46}, "ground_state": {"method": "r²SCAN", "program": "dft", "energy_above_hull_meV_per_atom": 0, "magnetic_order": "none"}, "notes_on_the_results": {"notes": ["The conductivity would be 8% higher without four-phonon scattering, and unchanged in the relaxation-time approximation.", "Our own correction for the longest sound waves, which phono3py's mesh samples poorly, gives 12% of the conductivity.", "The grains' walls are taken to scatter every phonon. The conductivity in grains includes 0.66 W/(m K) of tunnelling, which was calculated again with the walls' scattering added to the modes' widths. The values by axis within one grain include tunnelling.", "Tunnelling isn't calculated again for the mean values without four-phonon scattering and with one isotope of each element, but is held at 0.66 W/(m K).", "By the fitted force constants, the lowest optical mode at Γ is 72 cm⁻¹, with 62% of its kinetic energy on La (42% on La2 and 19% on La1), 26% on Na and 12% on O (10% on O4); and the lowest mode of the waves that double the cell, at A, is 42 cm⁻¹, moving the atoms mostly perpendicular to c, with 75% of its kinetic energy on La (43% on La2 and 31% on La1) and 21% on O (13% on O4). A mode can be low because its atoms are heavy, so these shares needn't show which atom is held most loosely.", "At 600 K its phonons are strongly damped. Heat then also shifts their frequencies, which is left out, and can change the value by a third or more.", "A separate calculation of its harmonic spectrum, by frozen waves, found no imaginary mode at its own wavevectors."]}, "run_times": {"this_property": ["Drawing of randomly displaced supercells: 4 s on 4 vCPUs (AMD EPYC).", "r²SCAN single point, 34 runs: from 14 s (141 atoms, 2 k-points) to 87 s (235 atoms, 4 k-points) on 16 vCPUs, summing to 16 min.", "r²SCAN DFPT permittivity and Born charges with their ground state (47 atoms, 3×3×3 k-mesh, further k-points of its own for the field's response): 9.3 min on 4 vCPUs (AMD EPYC 7R43).", "phono3py and FourPhonon, phonon Boltzmann transport with three-phonon scattering and randomly sampled four-phonon processes, after a fit of force constants to given forces (47 atoms, 125 three-phonon q-points): 7.4 min on 16 vCPUs (AMD EPYC).", "Together these used 6.8 vCPU-hours."]}}